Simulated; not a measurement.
{"formula": "BaTi4N6", "space_group": "Cmcm", "property": "band gap under pressure", "method": {"name": "r²SCAN, from cells of slightly less and more volume with the shape and atoms relaxed, at 0 K", "program": "dft", "known_error": "In our tests of r²SCAN on nine mostly stiff crystals without moments, the gap's dE/d ln V was on average 1.0 eV from the measured one and its dE/dP 7 meV per GPa, though a soft crystal's error per GPa can be many times that."}, "values": {"gap_slope_with_pressure_meV_per_GPa": -13.9, "gap_slope_with_log_volume_eV": 2.83, "least_direct_gap_slope_with_log_volume_eV": 2.04, "hydrostatic_bulk_modulus_GPa": 203}, "structure": {"cell": {"a": 3.055, "b": 10.178, "c": 16.237}, "sites": [["Ba", "4c", 0, 0.1519, 0.25], ["Ti", "8f", 0, 0.1022, 0.6331], ["Ti", "8f", 0, 0.3701, 0.5458], ["N", "4a", 0, 0, 0], ["N", "4c", 0, 0.8631, 0.25], ["N", "8f", 0, 0.2618, 0.0804], ["N", "8f", 0, 0.4768, 0.64]], "relaxed_in": "r²SCAN", "starting_structure": "a guess, made by putting other elements into a known structure and scaling its cell"}, "ground_state": {"method": "r²SCAN", "program": "dft", "energy_above_hull_meV_per_atom": 137, "band_gap_eV": 0.55, "magnetic_order": "none"}, "notes_on_the_results": {"notes": ["With 2% less and more volume (steps of 0.02 in ln V), and the shape and atoms relaxed, the pressure changes by +4.25 and −3.87 GPa, which is a bulk modulus of 203 GPa. Each 1% of volume changes a by 0.27%, b by 0.31% and c by 0.41%.", "The r²SCAN gap changes by −56 meV when squeezed and by +57 meV when stretched, so dE/d ln V is 2.83 eV and dE/dP is −13.9 meV per GPa.", "The least direct gap changes by −39 meV when squeezed and by +43 meV when stretched, so its dE/d ln V is 2.04 eV and its dE/dP is −10.1 meV per GPa.", "The remaining notes are on the crystal's structure and ground state.", "At its size, the gap in r²SCAN is typically 20 to 40% too narrow, by our tests, and can be under half the real one."]}, "run_times": {"this_property": ["r²SCAN relaxation in a fixed cell, 6 runs (22 atoms, 160 k-points): from 14 s (1 step) to 28 s (5 steps) on 16 vCPUs, summing to 2.1 min.", "r²SCAN single point with band energies, 3 runs (22 atoms, bands at 45 k-points): from 8 s to 11 s (both of those: 80 k-points) on 16 vCPUs, summing to 29 s.", "Together these used 41 vCPU-minutes."]}}